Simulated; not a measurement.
{"material": "amorphous Si₈₃La₁₀Al₇ oxynitride with 62% N", "nominal_atomic_percent": {"Al": 2.84, "La": 4.06, "N": 36.82, "O": 22.56, "Si": 33.71}, "how_its_cells_were_made": "The learned potential PET-MAD-S 1.6 cooled 6 melts of about 100 atoms (starting temperature 3700 to 4100 K) at 80 to 90 K/ps, with its pressure corrected to DFT's, to 45% of their starting temperature, and then to 300 K in a few ps. VASP, in r²SCAN+rVV10 without spin, then relaxed each glass's atoms and volume at 0 K. Springs kept the hot anions from pairing. So fast a quench leaves more disorder than a real glass has, and the composition may really crystallise or unmix.", "cell": "Number 1 of 6. One cell's values scatter about the glass's.", "atoms_in_the_cell": {"Al": 3, "La": 4, "N": 37, "O": 23, "Si": 34}, "structure": {"method": "A learned potential's quench, last relaxed in r²SCAN+rVV10 by our DFT code.", "cubic_cell_side_angstrom": 10.715, "positions_angstrom": {"Al": [[2.73, 6.08, 2.87], [2.91, 7.43, 8.73], [6.23, 1.78, 8.68]], "La": [[0.66, 0.04, 3.88], [4.36, 3.73, 0.7], [5.82, 3.91, 4.67], [9.37, 8.21, 8.14]], "N": [[8.18, 4.12, 7.86], [5.28, 0.27, 9.11], [6.79, 8.76, 10.31], [6.6, 6.39, 8.99], [3.77, 1.52, 1.03], [1.18, 5.0, 3.2], [7.89, 8.93, 2.45], [1.58, 10.33, 0.65], [4.45, 8.57, 8.72], [8.12, 1.65, 8.87], [6.33, 4.4, 1.85], [5.03, 1.7, 4.65], [5.6, 3.63, 9.14], [0.03, 2.28, 3.58], [4.93, 10.21, 6.41], [0.25, 6.56, 1.1], [8.04, 2.46, 0.99], [0.86, 1.74, 7.44], [4.35, 5.5, 3.36], [9.37, 2.36, 5.97], [9.47, 6.71, 3.45], [8.02, 3.44, 3.68], [9.58, 6.1, 9.35], [2.65, 8.07, 2.5], [8.53, 0.78, 3.34], [10.06, 3.4, 9.84], [3.47, 3.1, 7.34], [2.17, 2.27, 9.69], [8.16, 7.07, 0.81], [6.66, 1.86, 6.77], [3.54, 10.59, 3.19], [4.3, 9.54, 0.73], [3.94, 6.01, 8.28], [0.42, 9.75, 6.35], [6.94, 10.03, 5.08], [2.7, 0.18, 8.0], [9.27, 4.83, 1.55]], "O": [[5.46, 6.69, 0.9], [10.18, 1.02, 0.02], [1.51, 4.92, 9.96], [6.8, 6.6, 3.28], [4.95, 8.43, 4.21], [9.68, 9.09, 0.07], [5.73, 4.86, 6.99], [2.89, 5.64, 1.15], [7.94, 0.03, 0.64], [1.24, 3.61, 5.46], [1.7, 7.77, 7.57], [6.04, 0.68, 2.12], [2.79, 2.71, 3.49], [2.25, 0.87, 5.19], [5.87, 7.65, 6.58], [2.26, 7.68, 10.43], [8.89, 7.31, 6.21], [0.03, 4.35, 7.45], [1.29, 2.7, 1.09], [0.25, 10.06, 8.88], [9.47, 9.16, 4.44], [2.67, 8.78, 5.16], [0.61, 7.34, 5.19]], "Si": [[1.29, 3.39, 3.85], [4.24, 10.25, 7.93], [5.69, 8.94, 5.57], [8.11, 9.92, 3.86], [1.41, 8.42, 6.11], [5.29, 9.55, 10.03], [2.7, 8.92, 0.98], [5.64, 5.87, 2.38], [6.71, 4.73, 8.37], [3.47, 8.95, 3.75], [8.1, 9.13, 0.73], [7.93, 3.84, 2.03], [3.45, 1.35, 4.24], [2.49, 1.97, 8.03], [0.06, 10.29, 10.49], [4.51, 0.24, 1.79], [0.98, 3.36, 10.3], [2.22, 1.39, 0.47], [9.5, 6.05, 0.32], [1.65, 6.15, 0.31], [6.67, 7.06, 10.58], [5.94, 0.74, 5.7], [7.61, 1.05, 1.85], [9.75, 7.56, 4.88], [10.49, 5.62, 2.54], [5.3, 7.08, 8.01], [9.0, 2.09, 10.27], [8.1, 7.24, 2.58], [1.03, 0.05, 7.53], [9.16, 2.31, 4.18], [0.21, 3.0, 6.52], [8.2, 2.39, 7.27], [4.36, 4.32, 7.93], [9.66, 4.57, 8.62]]}}, "density": {"method": "The volume that VASP's r²SCAN+rVV10 gave after the learned potential's quench.", "known_error": "It was 4% from the measured density (root mean square) in 45 oxide glasses and dense films.", "g_per_cm3": 3.34}, "thermal_conductivity": {"method": "Calculated by the harmonic theory of Allen and Feldman, in r²SCAN+rVV10 without spin, by our plane-wave PAW DFT code. That relaxed the cell's atoms again at its volume, to 0.003 eV/Å, and found its force constants by perturbation theory, at 500 eV and Γ. They were interpolated to 4×4×4 wavevectors, with the long-ranged forces of the Born charges. A mode's diffusivity sums its couplings to the others by the heat flux, and we gave that sum's delta function a Gaussian's standard deviation of 1.6 meV, which is four spacings of the lower half of the modes. The modes have Bose–Einstein statistics, and the structure is frozen at every temperature. Anharmonicity, the long free paths of sound waves, any electrons' heat and a film's interfaces are left out.", "known_error": "It usually reads low, and it failed its check on films. For about 55 bulk oxide glasses at room temperature, it gave a median 0.8 of the measured value, and 0.65 to 1.1 for eight in ten. About a quarter of those were measured as diffusivities, which we multiplied by our own heat capacities. For 19 oxide and nitride films the median was 0.8 too, but that range was 0.5 to 1.6, and it predicted the changes between one laboratory's films no better than assuming none. In–Zn and In–Ga–Zn oxides read 0.45 to 0.75, and no oxide of Hf or Zr could be checked. Other temperatures are nearly unchecked, and the cold values can be much lower still, as Si₃N₄'s was at 100 K.", "at_300_k_w_per_m_k": 1.03, "along_x_y_and_z_at_300_k_w_per_m_k": [1.12, 0.976, 0.993], "by_temperature_w_per_m_k": {"100 K": 0.391, "150 K": 0.624, "200 K": 0.801, "250 K": 0.932, "300 K": 1.03, "400 K": 1.16, "500 K": 1.25, "600 K": 1.3}}, "dielectric_response": {"method": "Perturbation theory in r²SCAN+rVV10 by our DFT code, on a shifted 2×2×2 mesh, with the ions' part from the harmonic modes at Γ. One soft mode can dominate that part in a cell.", "known_error": "These weren't themselves checked against measurements. In 356 oxide cells both constants were a median 2% above those of a method in VASP, whose static constant erred by about 25% against measured oxides. That one was 1.6 to 1.8 times too high for five of nine films with much La or Zr, and only 0.4 to 0.6 of the four highest measured constants, those of Nb₂O₅, SrTa₂O₆, LaLuO₃ and a bismuth borate.", "electronic_dielectric_constant": 3.62, "static_dielectric_constant": 9.2, "mean_born_charges_e": {"Al": 2.77, "La": 3.94, "N": -2.37, "O": -1.98, "Si": 3.21}}, "run_times": ["r²SCAN+rVV10 relaxation, perturbation theory with a field and Allen–Feldman sums in our DFT code (101 atoms): 381 s on 16 vCPUs (AMD EPYC)."]}